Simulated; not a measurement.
{"formula": "CaTeF6", "space_group": "Fm-3m", "property": "electronic permittivity and Born charges", "method": {"name": "HSE06 perturbation theory, with the ions held, on the structure from r²SCAN", "program": "dft", "known_error": "In our tests of HSE06 on 19 crystals without moments, the electronic permittivity was typically 2% from the measured one, and at worst 35% too low."}, "notes": ["The indices and the reflectance, at normal incidence, hold well below the gap and above the vibrations, and the polarisability is by Clausius and Mossotti's relation.", "Tensors have x along a and y in the plane of a and b, and a Born tensor is that of the atom at its site's listed position, with a row for each direction of the field.", "The structure's stability wasn't tested in HSE06.", "The values leave out spin–orbit coupling.", "The remaining notes are on the crystal's structure and ground state.", "The gap of a halide in r²SCAN is typically 25 to 35% too narrow, by our tests.", "With spin–orbit coupling a gap in r²SCAN is usually too narrow, so it needn't be nearer the real one than the gap without."], "structure": {"cell": {"a": 8.66}, "sites": [["Ca", "4a", 0, 0, 0], ["Te", "4b", 0.5, 0.5, 0.5], ["F", "24e", 0.2602, 0, 0]], "relaxed_in": "r²SCAN", "starting_structure": "a calculated one, made by putting other elements into a structure from the Materials Project or the Crystallography Open Database and relaxing it with the learned potential PET-OMat"}, "values": {"electronic_permittivity": 2.07, "refractive_index": 1.44, "principal_refractive_indices": [1.438, 1.438, 1.438], "birefringence": 0.0, "reflectance_below_the_gap": 0.032, "electronic_polarisability_Å3_per_formula_unit": 10.2, "electronic_permittivity_tensor": [[2.07, 0, 0], [0, 2.07, 0], [0, 0, 2.07]], "born_charges_e": [{"site": "Ca", "mean": 2.79}, {"site": "Te", "mean": 4.75}, {"site": "F", "mean": -1.26, "tensor": [[-2.9, 0, 0], [0, -0.44, 0], [0, 0, -0.44]]}]}, "ground_state": {"method": "r²SCAN", "program": "dft", "energy_above_hull_meV_per_atom": 105, "magnetic_order": "none"}, "run_times": {"this_property": ["HSE06 single point (8 atoms, 16 k-points): 7 s on 16 vCPUs (AMD EPYC).", "HSE06 DFPT permittivity and Born charges with their ground state (8 atoms, 16 k-points, 32-point k-mesh for the field's response in a reduced basis, 384-point k-mesh for the sum of the electric susceptibility, 2×2×2 k-mesh for the exact exchange in that response): 3.8 min on 16 vCPUs (AMD EPYC).", "Together these used 62 vCPU-minutes."]}}